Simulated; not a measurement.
{"formula": "Mg2V2O7", "space_group": "P2_1/c", "property": "electric field gradients and quadrupole couplings", "method": {"name": "r²SCAN", "program": "dft", "known_error": "In our tests on 74 crystals, 83 quadrupole couplings of various elements lay typically 10% from the measured ones, and within 25% four times in five, though small ones can be far off."}, "notes": ["The gradients are for atoms at rest. Vzz is the tensor's principal value of largest size. A coupling is the size of eQVzz/h, for the isotope's tabulated quadrupole moment Q (Stone, IAEA, INDC(NDS)-0833, 2021). A site's number counts its element's sites in the structure's order.", "The remaining notes are on the crystal's structure and ground state.", "In our tests on thirteen oxides of pentavalent V, the gap in r²SCAN was from 13% narrower than the measured one to 30% wider, and more often wider."], "caution": "Some of these results are doubtful; see the notes after them.", "structure": {"cell": {"a": 6.601, "b": 8.387, "c": 9.456, "beta": 100.71}, "sites": [["Mg", "4e", 0.1468, 0.1215, 0.4638], ["Mg", "4e", 0.3076, 0.1105, 0.181], ["V", "4e", 0.1931, 0.0201, 0.8143], ["V", "4e", 0.3595, 0.7419, 0.0308], ["O", "4e", 0.0287, 0.0782, 0.2472], ["O", "4e", 0.149, 0.6216, 0.9956], ["O", "4e", 0.1717, 0.131, 0.9598], ["O", "4e", 0.252, 0.1406, 0.6845], ["O", "4e", 0.3225, 0.6278, 0.6522], ["O", "4e", 0.3919, 0.6296, 0.3769], ["O", "4e", 0.4295, 0.1307, 0.399]], "relaxed_in": "r²SCAN", "starting_structure": "a measured one from the Crystallography Open Database"}, "values": {"sites": {"Mg1": {"Vzz_1e21_V_per_m2": 0.37, "asymmetry": 0.69, "isotope": "25Mg", "quadrupole_coupling_size_MHz": 1.78, "highest_NQR_line_MHz": 0.496}, "Mg2": {"Vzz_1e21_V_per_m2": -0.67, "asymmetry": 0.09, "isotope": "25Mg", "quadrupole_coupling_size_MHz": 3.24, "highest_NQR_line_MHz": 0.97}, "V1": {"Vzz_1e21_V_per_m2": 3.14, "asymmetry": 0.46, "Vzz_axis": "at 54° to its shortest bond (to O)", "isotope": "51V", "quadrupole_coupling_size_MHz": 3.95, "highest_NQR_line_MHz": 0.828}, "V2": {"Vzz_1e21_V_per_m2": 4.1, "asymmetry": 0.38, "Vzz_axis": "at 48° to its shortest bond (to O)", "isotope": "51V", "quadrupole_coupling_size_MHz": 5.15, "highest_NQR_line_MHz": 1.09}, "O1": {"Vzz_1e21_V_per_m2": 2.65, "asymmetry": 0.64, "isotope": "17O", "quadrupole_coupling_size_MHz": 1.64, "highest_NQR_line_MHz": 0.46}, "O2": {"Vzz_1e21_V_per_m2": 2.85, "asymmetry": 0.87, "isotope": "17O", "quadrupole_coupling_size_MHz": 1.77, "highest_NQR_line_MHz": 0.477}, "O3": {"Vzz_1e21_V_per_m2": -2.92, "asymmetry": 0.84, "isotope": "17O", "quadrupole_coupling_size_MHz": 1.81, "highest_NQR_line_MHz": 0.49}, "O4": {"Vzz_1e21_V_per_m2": 2.94, "asymmetry": 0.8, "isotope": "17O", "quadrupole_coupling_size_MHz": 1.82, "highest_NQR_line_MHz": 0.496}, "O5": {"Vzz_1e21_V_per_m2": -1.98, "asymmetry": 0.98, "isotope": "17O", "quadrupole_coupling_size_MHz": 1.22, "highest_NQR_line_MHz": 0.325}, "O6": {"Vzz_1e21_V_per_m2": -4.56, "asymmetry": 0.7, "isotope": "17O", "quadrupole_coupling_size_MHz": 2.82, "highest_NQR_line_MHz": 0.784}, "O7": {"Vzz_1e21_V_per_m2": -3.79, "asymmetry": 0.59, "isotope": "17O", "quadrupole_coupling_size_MHz": 2.35, "highest_NQR_line_MHz": 0.665}}}, "ground_state": {"method": "r²SCAN", "program": "dft", "energy_above_hull_meV_per_atom": 0, "magnetic_order": "none"}, "notes_on_the_results": {"notes": ["By Löwdin's projections, V1's d orbitals hold 3.24 electrons, and dxy + dx²−y² − (dxz + dyz)/2 − dz² is +0.10, with z along the axis of Vzz; V2's d orbitals hold 3.26 electrons, and dxy + dx²−y² − (dxz + dyz)/2 − dz² is +0.12, with z along the axis of Vzz. These counts move charge from anions to cations, so they compare only between sites with like neighbours, and to about 0.03 electron. A positive imbalance makes Vzz more positive, but uneven p orbitals, which aren't counted, often outweigh it.", "Where the asymmetry is near 1, Vzz's sign and axis say little."]}, "run_times": {"this_property": ["r²SCAN single point with electric field gradients (44 atoms, 72 k-points): 17 s on 16 vCPUs (AMD EPYC).", "r²SCAN single point (44 atoms, 72 k-points): 30 s on 16 vCPUs (AMD EPYC).", "Together these used 13 vCPU-minutes."]}}